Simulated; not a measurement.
{"formula": "Sc2Fe3Si", "space_group": "P6_3/mmc", "property": "surface energy and work function", "of": {"face": "(0 0 0 1)", "terminations": ["Si, with Sc at 0.49 Å beneath it as cut", "Sc, with 3 Fe at 1.52 Å beneath it as cut"]}, "method": {"name": "r²SCAN on a slab", "program": "dft", "known_error": "In our r²SCAN tests on four faces of Fe and Ni, work functions were 0.25 to 1.0 eV too low, and Fe's mean surface energy matched measurement; other magnets' are untested."}, "notes": ["The slab was started in the crystal's magnetic order, and no other was tried at the face.", "The surface stress is rough: in our test on one face of a metal, it went from 0.8 to 1.9 N/m with the mesh and the thickness.", "The moments are sizes, for each element's outermost atoms, however deep those lie. Each is within a sphere whose radius is about 0.4 of its atom's shortest bond, so a change in that bond at the face changes the value by that alone.", "The cut breaks 27.8 Sc–Fe (2.87 Å), 13.9 Fe–Si (2.49 Å), 13.9 Sc–Sc (3.04 Å) and 13.9 Sc–Si (2.92 Å) bonds per nm², for the two new faces together.", "The slab's two sides differ, so its energy and stress are their means, and any pair of numbers is in the order of the terminations.", "The slab is bare and stoichiometric. A learned potential (PET-OMat) chose its cut and starting positions, from which r²SCAN relaxed it, with its middle held. A reconstruction may have been missed, and no other thickness was tried.", "The remaining notes are on the crystal's structure and ground state.", "r²SCAN can give a metal moments that are too large, or that the real one lacks, and can choose the wrong order."], "values": {"mean_surface_energy_J_per_m2": 2.17, "work_function_eV": [3.91, 2.58], "mean_tensile_surface_stress_averaged_over_directions_N_per_m": 2.4, "outer_atoms_move_out_from_slab_middle_A": [{"Si": -0.2}, {"Sc": -0.1}], "moment_within_spheres_of_topmost_atoms_μB": [{"Fe": 2.33}, {"Fe": 2.57}], "their_moment_within_spheres_in_the_crystal_μB": [{"Fe": 2.37}, {"Fe": 2.37}]}, "structure": {"cell": {"a": 4.994, "c": 8.051}, "sites": [["Sc", "4f", "1/3", "2/3", 0.0607], ["Fe", "6h", 0.8297, 0.6594, 0.25], ["Si", "2a", 0, 0, 0]], "relaxed_in": "r²SCAN", "starting_structure": "a calculated one from the Materials Project", "slab": {"atoms": 24, "thickness_A": 16.1, "surface_cell": {"a": 4.99, "b": 4.99, "gamma": 120.0}}}, "ground_state": {"method": "r²SCAN", "program": "dft", "energy_above_hull_meV_per_atom": 0, "magnetic_order": "antiferromagnetic"}, "notes_on_the_results": {"notes": ["Another cut of this face gives 2.18 J/m²."]}, "run_times": {"this_property": ["The learned potential PET-OMat, first guess at the structure, which DFT may not use (12 atoms): 9 s on 4 vCPUs (Intel Xeon).", "The learned potential PET-OMat, screening and relaxations of candidate slabs, 3 runs (at most 96 atoms): from 54 s (1 face) to 2.2 min (12 faces) on 16 vCPUs (Intel Xeon), summing to 4.2 min.", "r²SCAN relaxation in a fixed cell, 4 runs (spin-polarised, cell with vacuum): from 54 s (24 atoms, 64 k-points, 5 steps) to 7.7 min (48 atoms, 32 k-points, 5 steps) on 16 vCPUs (AMD EPYC), summing to 16 min.", "r²SCAN single point, 5 runs (spin-polarised): from 81 s (12 atoms, 1,210 k-points) to 5.0 min (48 atoms, 77 k-points, cell with vacuum) on 16 vCPUs, summing to 14 min.", "r²SCAN single point, 2 runs (spin-polarised): 62 s (12 atoms, 1,089 k-points) and 1.9 min (24 atoms, 121 k-points, cell with vacuum) on 4 vCPUs (Intel Xeon 6975P-C).", "r²SCAN single point (24 atoms, 693 k-points, spin-polarised): 8 s on one H100 GPU.", "Together these used 9.3 vCPU-hours and 8 s of an H100.", "These runs were for 4 cuts of its faces together."]}}